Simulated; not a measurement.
{"formula": "Ca2AgGe2", "space_group": "P4/mbm", "property": "relaxed structure and formation energy", "method": {"name": "r²SCAN", "program": "dft", "known_error": "On alloys and other crystals with few anions or none in our tests, it missed measured formation enthalpies by 0.05 eV per atom and volumes by 1.5% on average. Its competing phases and elements may have used any of our builds. Put on one zero, their energies agreed within 0.13 meV per atom in nine of ten, but about one magnetic run in fifty ended in another state."}, "notes": ["A learned potential took the relaxation's first steps, and DFT finished it. No distortion of lower symmetry was looked for, except any that an order of spins or orbitals brings, so the crystal may be unstable against one.", "The hull is built from a list of measured and predicted phases of these elements, in the same method. Most of those were relaxed by a learned potential and then loosely by DFT, which in a few left the potential's cell as it was.", "In our tests the cohesive energies of 22 transition metals missed by 0.4 eV per atom on average, and a compound carries its elements' errors in proportion.", "The states at the Fermi level are averaged over about 0.1 eV.", "The formation energy is relative to fcc Ca, fcc Ag and diamond Ge."], "values": {"formation_energy_eV_per_atom": -0.534, "energy_above_hull_meV_per_atom": 88, "cohesive_energy_eV_per_atom": 3.49, "band_gap_eV": 0.0, "states_at_fermi_level_per_eV_per_atom": 0.42, "unenhanced_sommerfeld_coefficient_mJ_per_K2_per_mol_of_atoms": 0.98, "density_g_per_cm3": 4.82, "volume_Å3_per_atom": 22.98, "magnetic_order": "none", "dimensions_of_bonding": 3, "is_polar": false, "nearest_neighbours_Å": {"Ge–Ge": 2.62, "Ag–Ge": 2.81, "Ca–Ge": 3.02}, "neighbours": {"Ca": "6 Ge (2 at 3.02 and 4 at 3.11 Å), 5 Ca (1 at 3.45 and 4 at 3.76 Å) and 4 Ag at 3.48 Å", "Ag": "4 Ge at 2.81 Å and 8 Ca at 3.48 Å", "Ge": "1 Ge at 2.62 Å, 2 Ag at 2.81 Å and 6 Ca (2 at 3.02 and 4 at 3.11 Å)"}, "lowest_mixture_of_other_formulas": [{"formula": "CaAgGe", "space_group": "Pnma", "share_of_atoms": 0.6, "formation_energy_eV_per_atom": -0.531, "structure_is_from": "the Materials Project"}, {"formula": "CaGe", "space_group": "Cmcm", "share_of_atoms": 0.4, "formation_energy_eV_per_atom": -0.757, "structure_is_from": "the Materials Project"}], "energy_above_that_mixture_meV_per_atom": 88}, "structure": {"cell": {"a": 7.161, "c": 4.48}, "sites": [["Ca", "4g", 0.1702, 0.6702, 0], ["Ag", "2b", 0, 0, 0.5], ["Ge", "4h", 0.3707, 0.8707, 0.5]], "relaxed_in": "r²SCAN", "before_relaxation": {"source": "a calculated one from the Alexandria database", "space_group": "P4/mbm", "cell": {"a": 7.222, "c": 4.491}, "sites": [["Ca", "4g", 0.1704, 0.6704, 0], ["Ag", "2b", 0, 0, 0.5], ["Ge", "4h", 0.3711, 0.8711, 0.5]]}}, "notes_on_the_results": {"notes": ["Another structure of this formula, one from Alexandria in space group C2/m, lies 78 meV per atom below the crystal. That structure has a formation energy of −0.612 eV per atom and 22.9 Å³ per atom, and is listed with 10 atoms in its primitive cell. On its own mesh of k-points, that structure's gap is zero in r²SCAN.", "No moments survive from a start with parallel spins."]}, "run_times": {"relaxation_and_ground_state": ["The learned potential PET-MAD, first guess at the structure, which DFT may not use (10 atoms): 8 s on 4 vCPUs (AMD EPYC).", "r²SCAN single point, 4 runs (10 atoms): from 11 s (144 k-points, light settings) to 37 s (384 k-points) on 4 vCPUs (Intel Xeon), summing to 87 s.", "r²SCAN relaxation (10 atoms, 160 k-points, 5 steps): 20 s on 4 vCPUs (Intel Xeon).", "r²SCAN single point with band energies (10 atoms, 192 k-points, bands at 118 k-points): 6 s on 16 vCPUs (AMD EPYC).", "Together these used 9.3 vCPU-minutes."]}}